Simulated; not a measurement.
{"formula": "SiC", "space_group": "F-43m", "property": "point defect", "of": {"defect": "K on Si's site"}, "method": {"name": "HSE06 supercell at one k-point, with the atoms relaxed from where r²SCAN left them after a search in PBEsol, and corrected for its size, with r²SCAN's changes of energy in a larger supercell of 144 atoms", "program": "VASP 6.6.1, with our DFT code for the band gap and the permittivities, and pydefect 0.10.1 for the correction", "known_error": "This sort of defect wasn't checked systematically, but donors' levels deeper than 0.1 eV were 0.3 eV from measured ones on average, and anion vacancies' 0.5 eV; those tests had no larger supercell and no relaxation in the hybrid. This method failed a later check on impurities of many sorts, though it would have passed without the cases in Ge. It missed 11 of 52 measured levels, and we allowed at most a fifth. With each missed one put at a band edge, it was off by 17% of the gap on average, and a guess of mid-gap by 24%. That leaves out 54 more, which it hadn't settled or hadn't been run for. Of the 33 in hosts other than Ge it missed 2, and was off by 9%, against that guess's 24%."}, "notes": ["Each charge's spin was chosen at a k-point that splits degenerate levels, and in PBEsol unless another came close there, so a higher one may be the true one. Only the nearest neighbours are listed, so longer bonds may be left out.", "The remaining notes are on the crystal's structure and ground state.", "The gap in r²SCAN is typically 20 to 30% too narrow, by our tests."], "caution": "Some of these results are doubtful; see the notes after them.", "values": {"host_band_gap_eV": 2.23, "stable_charges": [1, 0, -1], "transition_levels": [{"charges": "+1/0", "above_valence_band_eV": 1.4, "below_conduction_band_eV": 0.82}, {"charges": "0/-1", "above_valence_band_eV": 1.92, "below_conduction_band_eV": 0.31}], "capture_of_a_carrier": {"charge_before": 0, "captures": "hole", "zero_phonon_line_eV": 1.4, "relaxation_energy_eV": 0.16, "mean_phonon_energy_meV": null, "huang_rhys_factor": null, "classical_barrier_to_nonradiative_capture_eV": null, "emission_peak_if_radiative_eV": 1.25, "emission_width_at_300_K_eV": 0.21}}, "structure": {"cell": {"a": 4.356}, "sites": [["Si", "4a", 0, 0, 0], ["C", "4c", 0.25, 0.25, 0.25]], "relaxed_in": "r²SCAN", "starting_structure": "a measured one from the Crystallography Open Database"}, "ground_state": {"method": "r²SCAN", "program": "our DFT code", "energy_above_hull_meV_per_atom": 0, "magnetic_order": "none"}, "notes_on_the_results": {"notes": ["Charges from +3 to −3 were calculated, in a supercell of 72 atoms whose images lie 9.7 Å apart. There, at one mean-value k-point, away from Γ, VASP relaxed 24 defect structures with PBEsol, and then, with r²SCAN, the best at each charge that the defect held. A relaxation stops, often at its first step in the second functional, once it is predicted to gain under 4 meV more in the first or 8 meV in the second, and that gain is counted. One that runs out of steps may have up to 50 meV left. The size correction (after Kumagai and Oba) uses a static permittivity of 9.8.", "VASP then relaxed the perfect cell and seven of the defect's structures in HSE06, on the same lattice. The perfect cell's atoms hardly moved. The valence-band top is the perfect cell's highest level, moved by r²SCAN's step from its k-point to the true top, and the gap of 2.2 eV is HSE06's by our DFT code.", "With r²SCAN, VASP also relaxed the states that are stable or nearly so in a larger supercell, of 144 atoms whose images lie 12.7 Å apart, and corrected them likewise. That changed their energies by −0.01 eV at +1, 0.00 eV at 0 and +0.02 eV at −1. HSE06 wasn't run in that cell, and its energies at those charges are given the same changes.", "As the Fermi level rises through the gap, the defect's charge goes from +1 to 0, then −1. (+1/0) lies 1.40 eV above the valence-band top and 0.82 eV below the conduction-band bottom. (0/−1) lies 1.92 eV above the valence-band top and 0.31 eV below the conduction-band bottom.", "Counting from the valence-band top, the study from r²SCAN's energies, in the same gap, has (+1/0) at 1.53 eV; (0/−1) at 2.09 eV.", "At a charge of −1, with two unpaired electrons and 76% of the atoms' spin on two C and one K, it has 4 C at 2.31 to 2.39 Å, where Si had 4 C at 1.89 Å. At a charge of 0, with three unpaired electrons and 78% of the atoms' spin on one K and four C, it has 4 C at 2.35 Å, where Si had 4 C at 1.89 Å. At a charge of +1, with two unpaired electrons and 77% of the atoms' spin on four C and one K, it has 4 C at 2.36 Å, where Si had 4 C at 1.89 Å.", "The defect's own relaxation in HSE06 gained 0.16 eV at +3, 0.06 eV at +2, 0.01 eV at +1, 0.01 eV at 0, 0.01 eV at −1, 0.01 eV at −2 and 0.00 eV at −3.", "At a charge of 0 the defect can capture a hole from the valence-band top, which frees 1.40 eV. The atoms then move, by 0.4 amu^½ Å in mass-weighted distance, and give 0.16 eV to phonons, so the emission peaks at 1.25 eV. Of that relaxation, 0.10 eV is the correction for the cell's size, mostly for the ions' polarisation beyond it. The motion and its forces are only those within the cell. They relax too little within the cell for the phonons' energy to be told from noise, but by a classical estimate the band is 0.21 eV wide at half its height at 300 K. As it came, that energy is 94 meV, for a Huang–Rhys factor of 1.7, which is only for information. The two states' parabolas cross 2.5 eV up, which is the classical barrier to capture without light. Any error in HSE06's gap passes into these energies. With so little relaxation the barrier can't be told from noise either. In our one test, HSE06 put the emission of C in GaN 0.6 eV too low.", "In r²SCAN another spin lay about as low at a charge of +1. The hybrid wasn't run with that spin, so such a charge may be more stable than it seems here.", "The functionals r²SCAN and HSE06 agree that this defect can turn positive (a donor level) or negative (an acceptor level), and that it is stable at a charge of +1, 0 and −1. A level counts here however deep it is, and needn't dope the crystal. Of the levels that can be compared, (0/−1) differs most: r²SCAN and HSE06 put it 94% and 86% of the way up their gaps, and differ by 8% of the gap. These results aren't independent: the hybrid starts from r²SCAN's structures and spins and tries no other charge, and r²SCAN takes HSE06's band edges. The defect wasn't calculated in DD-RSH-CAM.", "Across a series of dopants on Si's site in this crystal, r²SCAN, HSE06 and DD-RSH-CAM mostly agree on the trend of the levels that all three give as values. Among 16 dopants, 63 pairs of those levels have the same charges and lie at least 5% of the gap apart in some functional, and all three put 58 of these pairs in the same order. That leaves out any level that one of them doesn't settle, on which they may agree less. On whether a dopant can turn positive, negative, both or neither anywhere in the gap, they agree for 14 of the 20 whose stable charges all three give."]}, "run_times": {"this_property": ["Our DFT code, r²SCAN single point (2 atoms, 432 k-points): 3 s on 4 vCPUs (AMD EPYC).", "Our DFT code, HSE06 single point with band energies (2 atoms, 432 k-points, bands at 1 k-point): 4 s on 16 vCPUs (AMD EPYC).", "Our DFT code, r²SCAN single point with band energies (2 atoms, 10×10×10 k-mesh, bands at 4 k-points): 3 s on 4 vCPUs (AMD EPYC).", "Our DFT code, r²SCAN DFPT Γ-point phonons, permittivity and Born charges with their ground state (2 atoms, 432 k-points, further k-points of its own for the field's response): 5 s on 4 vCPUs (AMD EPYC).", "pydefect, finite-size charge corrections, 39 runs: 2 to 3 s each on 4 vCPUs, summing to 81 s.", "Its runs, timed or not, include those on the perfect crystal, and the semilocal search for the defect's structures."]}}